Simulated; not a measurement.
{"formula": "V4CrMn", "space_group": "P4/mmm", "property": "a calculation that gave no result", "of": {"calculation": "small strains"}, "method": {"name": "small strains, for the crystal as relaxed in r²SCAN", "program": "The DFT code for the ground state"}, "notes": ["The remaining notes are on the crystal's structure and ground state.", "r²SCAN puts the magnetic metals Cr, Fe and Co too low in energy beside many of their compounds, so one that has been made can seem unstable, most of all where that element is among its competing phases."], "caution": "The crystal's structure or ground state is in some doubt; see the notes after the results.", "structure": {"cell": {"a": 2.9, "c": 8.862}, "sites": [["V", "2g", 0, 0, 0.3406], ["V", "2h", 0.5, 0.5, 0.1614], ["Cr", "1a", 0, 0, 0], ["Mn", "1d", 0.5, 0.5, 0.5]], "relaxed_in": "r²SCAN", "starting_structure": "a calculated one from the Alexandria database"}, "ground_state": {"method": "r²SCAN", "program": "dft", "energy_above_hull_meV_per_atom": 22, "magnetic_order": "ferrimagnetic", "kind_of_order_is_decided_in_this_method": false}, "notes_on_the_results": {"notes": ["A strained cell's electrons did not reach self-consistency.", "The remaining notes are on the crystal's structure and ground state.", "The magnetic order is undecided, since the lowest states are too close to rank with confidence. DFT often gives a metal weak moments that the real one lacks, so this one's may not be real."]}, "run_times": {"this_calculation": ["r²SCAN relaxation in a fixed cell for the elastic constants, 4 runs (6 atoms, 4,232 k-points, spin-polarised): from 56 s (4 steps) to 3.2 min (7 steps) on 16 vCPUs, summing to 7.9 min.", "r²SCAN relaxation in a fixed cell for the elastic constants, with its SCF unconverged, 4 runs (6 atoms, 4,232 k-points, spin-polarised): 5.7 to 12 min each on 16 vCPUs (AMD EPYC), summing to 36 min.", "Together these used 12 vCPU-hours."]}}